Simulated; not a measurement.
{"formula": "SrIn2O4", "space_group": "Pnma", "property": "core-level binding energy in X-ray photoemission", "of": {"line": "Sr 3d5/2"}, "method": {"name": "HSE06 without the valence electrons' spin–orbit coupling, with a core electron taken out of one atom in a supercell of 84 atoms, and the valence electrons relaxed (ΔSCF)", "program": "dft", "known_error": "In our tests without moments, this calculation in HSE06 put 15 measured lines of elements past Ti too low by 0.4 to 2.8 eV, so only differences between one element's crystals should be set against measurements."}, "notes": ["The hole leaves the supercell charged. The DFT code adds 0.47 eV for its periodic images, with the electrons' permittivity of 4.1 to 4.3 that it gives in r²SCAN.", "Counted from the valence band's top, an energy tells as much of that top as of the atom's charge, and a spectrum that is counted from the Fermi level would lie higher.", "The energies are the calculation's own, with no measured line to set their scale. In the supercell, the DFT code's search for a lower state of the electrons was off. Satellites, vibrations and surfaces are left out.", "The remaining notes are on the crystal's structure and ground state.", "The gap in r²SCAN is typically 20 to 30% too narrow, by our tests."], "structure": {"cell": {"a": 9.85, "b": 3.276, "c": 11.531}, "sites": [["Sr", "4c", 0.2442, 0.25, 0.1526], ["In", "4c", 0.0695, 0.25, 0.3887], ["In", "4c", 0.0812, 0.25, 0.8939], ["O", "4c", 0.0805, 0.25, 0.5745], ["O", "4c", 0.2933, 0.25, 0.8334], ["O", "4c", 0.3792, 0.25, 0.5211], ["O", "4c", 0.4774, 0.25, 0.2828]], "relaxed_in": "r²SCAN", "starting_structure": "a measured one from the Crystallography Open Database"}, "values": {"binding_energy_from_the_valence_band_top_eV": 129.24, "counted_from": "the valence band's top"}, "ground_state": {"method": "r²SCAN", "program": "dft", "energy_above_hull_meV_per_atom": 0, "magnetic_order": "none"}, "notes_on_the_results": {"notes": ["The same calculation in plain r²SCAN gives 131.26 eV. Part of that difference is the core's own, and alike in all of the element's crystals."]}, "run_times": {"this_property": ["HSE06 single point (28 atoms, 12 k-points): 48 s on 16 vCPUs (AMD EPYC).", "r²SCAN DFPT permittivity and Born charges with their ground state (28 atoms, 60 k-points, 160-point k-mesh for the field's response in a reduced basis): 5.1 min on 16 vCPUs (Intel Xeon).", "pydefect, image-charge correction: 2 s on 4 vCPUs (Intel Xeon).", "HSE06 ΔSCF core-level binding energy from a ground state and a spin-polarised core-hole run (84 atoms, 4 k-points): 24 min on 32 vCPUs (Intel Xeon).", "r²SCAN single point (28 atoms, 12 k-points): 7 s on 4 vCPUs (AMD EPYC).", "r²SCAN ΔSCF core-level binding energy from a ground state and a spin-polarised core-hole run (84 atoms, 4 k-points): 45 s on 16 vCPUs (AMD EPYC).", "Together these used 15 vCPU-hours."]}}